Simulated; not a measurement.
{"formula": "NaBeAsO4", "space_group": "I-4", "property": "spin–orbit splittings at the band edges", "method": {"name": "r²SCAN with spin–orbit coupling", "program": "dft", "known_error": "In our tests on 11 semiconductors with no atom heavier than tellurium, r²SCAN's split-off energies were typically 5% under the measured ones (in Carrier and Wei, arXiv:cond-mat/0403409), while its gaps are usually too narrow, and its spin splittings have had only one test against measurement (Sakano et al., arXiv:1205.3005)."}, "notes": ["The bands, and so the gap, were made self-consistent with spin–orbit coupling, with no atom moved.", "Coordinates of k are in the reciprocal axes of the conventional cell.", "The remaining notes are on the crystal's structure and ground state.", "The gap in r²SCAN is typically 20 to 30% too narrow, by our tests."], "structure": {"cell": {"a": 4.886, "c": 7.059}, "sites": [["Na", "2a", 0, 0, 0], ["Be", "2c", 0, 0.5, 0.25], ["As", "2b", 0, 0, 0.5], ["O", "8g", 0.1403, 0.2514, 0.3684]], "relaxed_in": "r²SCAN", "starting_structure": "a calculated one from the Alexandria database"}, "values": {"r²SCAN_gap_without_the_coupling_eV": 5.25, "r²SCAN_gap_with_the_coupling_eV": 5.25, "valence_top_at": "zone-boundary point k = (0.5, 0, 0.5)", "conduction_bottom_at": "Γ", "valence_spin_splitting_meV": 0, "valence_spin_splitting_coefficient_α_eV_Å": "under 0.05", "conduction_spin_splitting_meV": 0, "conduction_spin_splitting_coefficient_α_eV_Å": "under 0.05"}, "ground_state": {"method": "r²SCAN", "program": "dft", "energy_above_hull_meV_per_atom": 0, "magnetic_order": "none"}, "notes_on_the_results": {"notes": ["Without the coupling, neither edge is a threefold level that lies clear of the other bands, so no split-off energy is given.", "Spins at the valence edge: the band's two branches lie within 1 meV of each other. Near the zone-boundary point k = (0.5, 0, 0.5) they have no splitting that is linear in k, or one with a coefficient under 0.05 eV Å. The fit gives about 0.011, which is too small to be resolved here.", "Spins at the conduction edge: the band's two branches lie within 1 meV of each other. Near Γ they have no splitting that is linear in k, or one with a coefficient under 0.05 eV Å."]}, "run_times": {"this_property": ["r²SCAN+SOC single point with band energies (7 atoms, 5×5×5 k-mesh, with a search for the band edges over many further k-points): 9 s on 16 vCPUs (AMD EPYC)."]}}